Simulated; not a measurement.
{"formula": "Mg3AuZn2", "space_group": "Cmmm", "property": "Mössbauer parameters", "of": {"nucleus": "197Au"}, "method": {"name": "r²SCAN", "program": "dft", "known_error": "Those of linear gold(I) were 11 to 38% too small, and those of square-planar gold(III) up to 1.9 mm/s off, most of all where the measured one is near zero."}, "notes": ["Spin–orbit coupling is left out, which can move the gradients at and beside Au. In our tests it moved some heavy elements' by next to nothing, and Bi's in Bi₂Se₃ by over half.", "The line was fitted to shifts from −1.47 to +2.45 mm/s, so one outside that range may be further off."], "values": {"sites": {"Au": {"isomer_shift_mm_per_s": null, "quadrupole_splitting_mm_per_s": 0.27, "Vzz_1e21_V_per_m2": 2.49, "asymmetry": 0.5, "Vzz_axis": "along c"}}}, "structure": {"cell": {"a": 4.551, "b": 13.676, "c": 3.348}, "sites": [["Mg", "2a", 0, 0, 0], ["Mg", "4i", 0, 0.3363, 0], ["Au", "2c", 0.5, 0, 0.5], ["Zn", "4j", 0, 0.1703, 0.5]], "relaxed_in": "r²SCAN", "starting_structure": "a calculated one from the Alexandria database"}, "ground_state": {"method": "r²SCAN", "program": "dft", "energy_above_hull_meV_per_atom": 75, "magnetic_order": "none"}, "notes_on_the_results": {"notes": ["The parameters are for atoms at rest. Velocities are for the γ ray of 77.3 keV. The splitting has the sign of eQVzz, for the ground level's tabulated quadrupole moment Q of +547 mb (Stone, IAEA, INDC(NDS)-0833, 2021).", "At Au the isomer shift comes out as +4.70 mm/s.", "At Au, a coarser mesh of k-points changes the quadrupole splitting by 0.05 mm/s.", "By Löwdin's projections in the DFT code, Au's d orbitals hold 9.83 electrons, and dxy + dx²−y² − (dxz + dyz)/2 − dz² is 0.00, with z along the axis of Vzz. These counts move charge from anions to cations, so they compare only between sites with like neighbours, and to about 0.03 electron. A positive imbalance makes Vzz more positive, but uneven p orbitals, which aren't counted, often outweigh it.", "The isomer shift is against a source in Pt, from the density at the nucleus by a straight line that is fitted to the measured shifts of 12 sites. It misses those by nearly a fifth of their range, so the shift isn't given as a value."]}, "run_times": {"this_property": ["r²SCAN single point with electric field gradients (6 atoms, 3,900 k-points): 71 s on 4 vCPUs (Intel Xeon).", "r²SCAN single point with electric field gradients on a coarser k-mesh as a check (6 atoms, 1,800 k-points): 52 s on 4 vCPUs (Intel Xeon).", "r²SCAN single point (6 atoms, 864 k-points): 20 s on 4 vCPUs (AMD EPYC).", "Together these used 9.5 vCPU-minutes."]}}